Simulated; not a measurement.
{"formula": "RbBaBr3", "space_group": "Pnma", "property": "refractive index and optical absorption", "method": {"name": "r²SCAN+rVV10 by independent particles, moved to HSE06's gap, without excitons, local fields, phonons or spin–orbit coupling", "program": "dft", "known_error": "In our tests on 54 crystals with direct gaps over 1.2 eV, it missed the refractive index measured below the gap by 3% on average, while Abbe numbers were about a quarter too high, and absorption near the edge was often only half the measured."}, "notes": ["The onsets rest on HSE06's gap, which is too narrow in such halides, and leave out excitons, which lower a real edge and so take back part of that error. In our tests on five, that gap lay from 1.5 eV under the measured edge of absorption to 0.3 above it.", "The remaining notes are on the crystal's structure and ground state.", "The gap of a halide in r²SCAN+rVV10 is typically 25 to 35% too narrow, by our tests."], "caution": "Some of these results are doubtful; see the notes after them.", "structure": {"cell": {"a": 8.487, "b": 4.874, "c": 18.001}, "sites": [["Rb", "4c", 0.1315, 0.25, 0.2033], ["Ba", "4c", 0.263, 0.25, 0.9527], ["Br", "4c", 0.0071, 0.25, 0.4018], ["Br", "4c", 0.1572, 0.25, 0.7842], ["Br", "4c", 0.367, 0.25, 0.5553]], "relaxed_in": "r²SCAN+rVV10", "starting_structure": "a calculated one from the Alexandria database"}, "values": {"refractive_index_at_long_wavelengths": 1.74, "electronic_permittivity": 3.02, "refractive_index_at_589_nm": 1.77, "refractive_index_at_589_nm_by_polarisation": {"along a": 1.76, "along b": 1.77, "along c": 1.77}, "birefringence_at_long_wavelengths": 0.01, "birefringence_at_589_nm": 0.011, "abbe_number": 35, "onset_of_direct_absorption_at_1_per_μm_eV": 5.64, "onset_above_band_gap_eV": 0.17, "onset_of_direct_absorption_at_10_per_μm_eV": 6.04, "direct_absorption_at_589_nm_per_μm": 0, "efficiency_of_an_ideal_solar_cell_0.5_μm_thick_by_direct_absorption_percent": 0.0}, "ground_state": {"method": "r²SCAN+rVV10", "program": "dft", "energy_above_hull_meV_per_atom": 20, "magnetic_order": "none"}, "notes_on_the_results": {"notes": ["Every transition is moved up by 0.65 eV, which makes the least direct gap 5.47 eV, as in HSE06. That is also its band gap.", "The transition across r²SCAN+rVV10's least direct gap, at Γ, is allowed: its Kane energy 2|p|²/m is 1.52 eV, as a mean over polarisations (4.6 along a, 0.00 along b and 0.00 along c).", "Some polarisation reaches 1 per μm at 5.50 eV, and at 5.83 eV all of them do, a spread of 0.33 eV. By axis, it is first reached at 5.50 eV along a, 5.83 eV along b and 5.66 eV along c.", "Up to 12 eV, the mean ε₂, smoothed by 0.1 eV, has a peak of 5.3 at 8.2 eV.", "Spin–orbit coupling, which is left out, narrows the least direct gap by 0.11 eV, and may move the onsets by as much."]}, "run_times": {"this_property": ["HSE06 single point with band energies (20 atoms, 8 k-points, bands at 4 k-points): 20 s on 32 vCPUs (Intel Xeon).", "r²SCAN+rVV10 single point with independent-particle optics (20 atoms, 24 k-points, 225 bands, k·p interpolation between the k-points): 3.2 min on 4 vCPUs (Intel Xeon).", "r²SCAN+rVV10 single point with independent-particle optics (20 atoms, 24 k-points, 1 k-point for the optics, 87 empty bands): 98 s on 4 vCPUs (Intel Xeon).", "Together these used 30 vCPU-minutes."]}}